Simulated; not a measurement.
{"formula": "C14H15FeNO2", "space_group": "P2_1", "property": "spin–orbit splittings at the band edges", "method": {"name": "r²SCAN with spin–orbit coupling", "program": "dft", "known_error": "In our tests on 11 semiconductors with no atom heavier than tellurium, r²SCAN's split-off energies were typically 5% under the measured ones (in Carrier and Wei, arXiv:cond-mat/0403409), while its gaps are usually too narrow, and its spin splittings have had only one test against measurement (Sakano et al., arXiv:1205.3005)."}, "notes": ["The bands, and so the gap, were made self-consistent with spin–orbit coupling, with no atom moved.", "Coordinates of k are in the reciprocal axes of the conventional cell.", "The remaining notes are on the crystal's structure and ground state.", "In a crystal of molecules, the gap in r²SCAN+rVV10 was typically 35 to 45% narrower than by G₀W₀ in our tests."], "caution": "Some of these results are doubtful; see the notes after them.", "values": {"r²SCAN_gap_without_the_coupling_eV": 2.96, "r²SCAN_gap_with_the_coupling_eV": 2.94, "valence_top_at": "Γ", "conduction_bottom_at": "zone-boundary point k = (0, 0, 0.5)", "valence_spin_splitting_meV": 0, "valence_spin_splitting_coefficient_α_eV_Å": "under 0.05", "conduction_spin_splitting_meV": 0, "conduction_spin_splitting_coefficient_α_eV_Å": "under 0.05"}, "structure": {"cell": {"a": 5.668, "b": 7.367, "c": 13.7, "beta": 91.76}, "sites": [["N", "2a", 0.0998, -0.0004, 0.0376], ["H", "2a", 0.0541, 0.442, 0.1436], ["H", "2a", -0.0011, 0.0942, 0.4858], ["H", "2a", -0.0032, 0.2872, 0.3184], ["H", "2a", 0.0927, 0.6694, 0.9075], ["H", "2a", 0.1673, 0.2425, 0.6238], ["H", "2a", 0.1891, 0.436, 0.792], ["H", "2a", 0.2128, 0.9791, 0.7963], ["H", "2a", 0.215, 0.1817, 0.9307], ["H", "2a", 0.2689, 0.5951, 0.3941], ["H", "2a", 0.3042, 0.5481, 0.6387], ["H", "2a", 0.4296, 0.943, 0.5122], ["H", "2a", 0.3941, 0.6039, 0.0122], ["H", "2a", 0.4296, 0.2553, 0.2415], ["H", "2a", 0.4353, 0.3872, 0.0696], ["H", "2a", 0.5144, 0.6969, 0.2379], ["Fe", "2a", 0.223, 0.9517, 0.3257], ["C", "2a", 0.0284, 0.2546, 0.6757], ["C", "2a", 0.0414, 0.3571, 0.7638], ["C", "2a", 0.1379, 0.925, 0.8632], ["C", "2a", 0.1476, 0.1139, 0.4396], ["C", "2a", 0.1463, 0.2164, 0.351], ["C", "2a", 0.182, 0.8416, 0.1909], ["C", "2a", 0.2021, 0.6769, 0.3341], ["C", "2a", 0.233, 0.0381, 0.9495], ["C", "2a", 0.2431, 0.9213, 0.0985], ["C", "2a", 0.3334, 0.7307, 0.2521], ["C", "2a", 0.3762, 0.0344, 0.4537], ["C", "2a", 0.3742, 0.2005, 0.3104], ["C", "2a", 0.4891, 0.988, 0.9787], ["C", "2a", 0.4837, 0.5885, 0.6263], ["O", "2a", 0.2043, 0.7408, 0.8693], ["O", "2a", 0.4701, 0.9033, 0.074]], "relaxed_in": "r²SCAN+rVV10", "starting_structure": "a measured one from the Crystallography Open Database"}, "ground_state": {"method": "r²SCAN+rVV10", "program": "dft", "energy_above_hull_meV_per_atom": 223, "magnetic_order": "none"}, "notes_on_the_results": {"notes": ["Without the coupling, the valence edge at Γ has three levels within 61 meV. With it, the second pair of levels there lies 22 meV lower than the first, and the third 107 meV lower. The closest fit to one threefold level has a split-off energy of 85 meV. That doesn't count as a value, since without the coupling another level lies only 12 meV beyond them, and may be among those pairs.", "Without the coupling, the conduction edge isn't a threefold level that lies clear of the other bands, so it gets no split-off energy.", "Spins at the valence edge: the band's two branches lie within 1 meV of each other. Near Γ they have no splitting that is linear in k, or one with a coefficient under 0.05 eV Å. The fit gives about 0.008, which is too small to be resolved here.", "Spins at the conduction edge: the band's two branches lie within 1 meV of each other. Near the zone-boundary point k = (0, 0, 0.5) they have no splitting that is linear in k, or one with a coefficient under 0.05 eV Å. The fit gives about 0.013, which is too small to be resolved here."]}, "run_times": {"this_property": ["r²SCAN single point, 2 runs (66 atoms): 9 s (16 k-points) and 22 s (72 k-points) on 16 vCPUs (AMD EPYC).", "r²SCAN single point with band energies, 2 runs (66 atoms, 16 k-points): 28 s (bands at 43 k-points) and 33 s (bands at 56 k-points) on 16 vCPUs (AMD EPYC).", "r²SCAN+SOC single point with band energies (66 atoms, 16 k-points, with a search for the band edges over many further k-points): 2.5 min on 16 vCPUs (AMD EPYC).", "Together these used 65 vCPU-minutes."]}}